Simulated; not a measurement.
{"formula": "CaTi3O7", "space_group": "Pnma", "property": "orbital make-up of the electronic states", "method": {"name": "r²SCAN, with Löwdin's projections of the states", "program": "our DFT code", "known_error": "In our tests on 61 crystals, our DFT code and VASP agreed within 0.05 eV on a centre and 1 point on a share nine times in ten, but another choice of orbitals often changes a share by 10 to 60% of itself, and typically moves a centre by 0.1 eV, or by 0.3 for an early metal's d and 0.7 for a metal's p."}, "notes": ["Our DFT code projects the states on free atoms' orbitals, made orthogonal by Löwdin's method, and our own script averages over energy, so counts and shares are approximate.", "A shell's centre is the mean energy of the middle 80% of its filled states, over all its element's atoms, and its marks are the means around their 10% and 90% points. Its count includes its share of the bonds, so a formally empty shell has one too.", "What a shell has below the lowest energy that is counted, as in the 2s bands of N, O and F, is left out, so its count can be short.", "Energies are from the valence-band top, and states are counted down to −12 eV. A shell may have gaps between its marks, so its centre is a mean and needn't be a level. Weight in a distant band can pull a mark far out, and the centre too.", "The shares of the highest filled and the lowest empty state are means over any states that are degenerate with them. Those within 0.3 eV can differ, since a flatter band nearby can outweigh that state.", "The rest of the states lies in shells that aren't named, such as most elements' outer s, or in no orbital, as between the atoms. Most metals' empty p shells aren't projected on, so their neighbours' counts and shares take in part of that weight.", "The empty d shell of Ca is projected on for the shares, and not for the counts.", "The d shell of Ca is wide enough to take in part of the neighbours' states, so its weight in the filled states can be too high.", "The remaining notes are on the crystal's structure and ground state.", "In a wide-gap oxide of Ti, V, Nb, Ta, Mo or W, the gap in r²SCAN is typically 0 to 15% below the measured edge of absorption, by our tests."], "structure": {"cell": {"a": 10.282, "b": 10.553, "c": 5.375}, "sites": [["Ca", "4c", 0.0783, 0.25, 0.1924], ["Ti", "4c", 0.2939, 0.25, 0.7075], ["Ti", "8d", 0.1859, 0.5211, 0.7163], ["O", "4c", 0.4564, 0.25, 0.6892], ["O", "8d", 0.0314, 0.5667, 0.7351], ["O", "8d", 0.227, 0.1209, 0.4741], ["O", "8d", 0.2326, 0.1206, 0.9516]], "relaxed_in": "r²SCAN", "starting_structure": "a calculated one from the Materials Project"}, "values": {"filled_shells": {"Ti 3d": {"electrons_per_atom": 2.0, "centre_eV": -2.48, "lower_mark_eV": -3.9, "upper_mark_eV": -0.8}, "O 2p": {"electrons_per_atom": 4.9, "centre_eV": -1.91, "lower_mark_eV": -3.8, "upper_mark_eV": -0.5}}, "shares_within_0.3_eV_of_the_valence_band_top_percent": {"O 2p": 89, "Ti 3d": 8, "Ca 3d": 1, "the rest": 2}, "shares_within_0.3_eV_of_the_conduction_band_bottom_percent": {"Ti 3d": 92, "O 2p": 6, "Ca 3d": 1, "the rest": 1}, "shares_of_the_highest_filled_state_percent": {"O 2p": 92, "Ti 3d": 6, "the rest": 1}, "shares_of_the_lowest_empty_state_percent": {"Ti 3d": 93, "O 2p": 4, "Ca 3d": 1, "the rest": 1}}, "ground_state": {"method": "r²SCAN", "program": "our DFT code", "energy_above_hull_meV_per_atom": 92, "magnetic_order": "none"}, "run_times": {"this_property": ["Our DFT code, r²SCAN single point with density of states, 2 runs (44 atoms, 45 k-points, 396-point k-mesh for the density of states): 99 s to 1.7 min each on 16 vCPUs (AMD EPYC).", "Of these, the runs added for the analysis of the shells (methods run: r²SCAN) used 28 vCPU-minutes.", "Of these, the runs added for the analysis of the band edges (methods run: r²SCAN) used 26 vCPU-minutes.", "A calculation may also rest on runs that weren't added for it."]}}